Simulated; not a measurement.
{"formula": "MoO3", "space_group": "P2_1/m", "property": "one free layer's structure and bands, and the energy to peel it off the crystal", "method": {"name": "r²SCAN+rVV10, with HSE06 for the gap that is marked so", "program": "dft", "known_error": "In our tests its exfoliation energies lay within the wide scatter of measurements for three crystals and 35% under the one measurement for a fourth, the gaps of 11 monolayers were on average a fifth narrower than tunnelling spectra give on a substrate (which itself narrows them), and the ionisation energies of three dichalcogenides were within 0.15 eV of the usual values on a substrate, so that with the narrow gaps their affinities came out 0.4 to 0.6 eV too large, while wide-gap BN's ionisation energy was 1.5 eV too small. Those tests were all without HSE06."}, "notes": ["The layer's values leave out spin–orbit coupling.", "The shortest contact between the crystal's layers is O–O.", "The layer was relaxed with about 14 Å of vacuum between its images, keeping its symmetry, and wasn't tested for distortions or unstable vibrations. Its cell is converged to about 0.3% by its stress, with any steps made between relaxations in fixed cells.", "The space group and the ground state are the bulk crystal's, as are the sizes of the errors in the later notes, though their warnings about the method hold for the layer too.", "The remaining notes are on the crystal's structure and ground state.", "The gap in r²SCAN+rVV10 is typically 20 to 30% too narrow, by our tests."], "caution": "Some of these results are doubtful; see the notes after them.", "structure": {"free_layer": {"layer_group_in_its_standard_setting": "p2_1/m11", "cell": {"a": 3.662, "b": 3.877, "gamma": 90.0}, "columns": ["element", "x", "y", "height_Å"], "atoms": [["Mo", 0.25, 0.9278, -1.474], ["Mo", 0.75, 0.0721, 1.474], ["O", 0.25, 0.9659, -3.132], ["O", 0.25, 0.48, -1.236], ["O", 0.75, 0.0024, -0.928], ["O", 0.25, 0.9976, 0.928], ["O", 0.75, 0.52, 1.236], ["O", 0.75, 0.0341, 3.132]], "relaxed_in": "r²SCAN+rVV10"}, "bulk_crystal": {"cell": {"a": 3.906, "b": 3.677, "c": 7.077, "beta": 103.55}, "sites": [["Mo", "2e", 0.1672, 0.25, 0.2102], ["O", "2e", 0.2275, 0.25, 0.4517], ["O", "2e", 0.5961, 0.25, 0.1778], ["O", "2e", 0.9438, 0.25, 0.8674]], "relaxed_in": "r²SCAN+rVV10", "starting_structure": "a calculated one from the Materials Project"}}, "values": {"exfoliation_energy_meV_per_Å2": 25.0, "exfoliation_energy_meV_per_atom": 45, "layer_band_gap_eV": 2.21, "layer_gap_is_direct": false, "layer_least_direct_gap_eV": 3.11, "layer_valence_top_at": "S", "layer_conduction_bottom_at": "Γ", "layer_band_gap_hse06_eV": 3.15, "layer_ionisation_energy_eV": 8.86, "layer_electron_affinity_eV": 6.65, "layer_magnetic_order": "none", "layer_thickness_between_outermost_nuclei_Å": 6.26, "layer_strain_when_freed_percent": {"least": -0.7, "greatest": -0.4}, "layer_spacing_in_the_crystal_Å": 6.88, "shortest_contact_between_layers_Å": 2.75}, "ground_state": {"method": "r²SCAN+rVV10", "program": "dft", "energy_above_hull_meV_per_atom": 24, "magnetic_order": "none"}, "notes_on_the_results": {"notes": ["Where the edges lie is less sure than the gap, since other valleys may come close.", "In HSE06, by the DFT code, at the same positions and without spin–orbit coupling, the layer's gap is 3.15 eV, indirect by 0.97 eV. The crystal's gap in HSE06 is 3.29 eV.", "The remaining notes are on the crystal's structure and ground state.", "The crystal lies 24 meV per atom above another structure of this formula, in space group P2_1/c."]}, "run_times": {"this_property": ["r²SCAN+rVV10 single point, 5 runs (8 atoms): from 10 s (144 k-points) to 19 s (36 k-points, cell with vacuum) on 4 vCPUs, summing to 70 s.", "r²SCAN+rVV10 relaxation in a fixed cell, 4 runs (8 atoms, 36 k-points, cell with vacuum): from 23 s (4 steps) to 32 s (5 steps) on 4 vCPUs (AMD EPYC), summing to 1.9 min.", "r²SCAN+rVV10 single point with band energies (8 atoms, 42 k-points, bands at 86 k-points, cell with vacuum): 11 s on 16 vCPUs (AMD EPYC).", "r²SCAN+rVV10 single point with band energies, 2 runs (8 atoms, 42 k-points, cell with vacuum): 11 s (bands at 30 k-points) and 16 s (bands at 10 k-points) on 4 vCPUs.", "HSE06 single point with band energies, 2 runs (8 atoms): 43 s (90 k-points, bands at 4 k-points) and 85 s (42 k-points, bands at 3 k-points) on 16 vCPUs (AMD EPYC).", "Together these used 51 vCPU-minutes."]}}